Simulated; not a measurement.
{"title": "Diffusion of Sb through Ti, by vacancies", "series": ["Guests in Ti, on the host's site", "Sb in elemental metals, on the host's site"], "method": "Plane-wave PAW DFT in our DFT code, in a neutral periodic cell of the ideal crystal, of fixed size, at 0 K, with no zero-point energy or spin–orbit coupling. The learned potential PET-OMat-S 1.0 proposed starting structures, and gives none of the values. r²SCAN relaxed them with quicker settings: a 2×2×2 k-mesh, a smearing of 0.2 eV, coarser grids, larger cores for a host's late metals, and plane waves that fade out around 390 eV. r²SCAN's energies are single points at those structures, on a 6×6×5 mesh (interpolated from a coarser one) with that cutoff at 390 eV and a search for lower electronic and magnetic states, and are extrapolated from a smearing of 0.1 eV to none. PBEsol, RPBE and optB86b-vdW gave single points on the coarse mesh, with spin only where r²SCAN has moments and with those structures stretched to each one's own lattice, and take r²SCAN's correction for the mesh.", "search": "The potential found 7 forms and tried 21 paths between them. r²SCAN then made 8 relaxations, screened the saddles that could matter by single points, and made 4 climbing-image elastic bands, from bent starts. No saddle's vibrations were calculated. The search allows one vacancy, within 5.2 Å of the guest, and at most one host atom on a wrong site, so it leaves out clusters of vacancies. This is diffusion through the perfect lattice, while in a real film grain boundaries are often much faster.", "definitions": "The migration barrier is the highest saddle of the lowest path found on which the guest can travel without end, over the defect's lowest form. The pair has to travel as a whole, so the vacancy must also get round the guest, or leave it and come back. A binding energy is positive where the two attract. The activation energies are the highest saddle over the lone guest on its site, with and without the cost of making the vacancy, and hold at low temperature while few guests are paired. But where a vacancy costs less than the binding energy, most guests on these sites are paired in equilibrium, so the one with equilibrium vacancies counts from the pair, and equals the migration barrier. Clusters aren't allowed for. A guest that prefers another sort of site has to pay that difference too. A removed host atom joins the host. A relaxation volume is by how much the defect would swell the crystal at a fixed shape (which the bulk modulus also assumes), and directions are on the conventional cell's three axes.", "known_errors": "Against measurements, the main method's activation energies were 7% off on average (0.23 eV, and at worst 32% too low, for Pt in Pt) for self-diffusion in 9 metals, and 6% off on average (0.22 eV, and at worst 17% too high, for Al in Zr) for 14 solutes in Ni, W, Ti and Zr. Differences between guests in one host were off by 0.28 eV, which is 74% of their mean size, and 10 of the 11 over 0.3 eV had the right sign. That misses our mark for the differences. The barrier wasn't checked apart from the other terms. In tests, a final mesh 1.6 times as dense moved 9 barriers by 0.01 eV on average (0.4% of their size, and 0.03 eV at most), and 21 vacancies' formation energies by 0.03 eV on average (1.4% of their size, and 0.13 eV at most). Cells of twice the size moved 14 barriers by 0.09 eV on average (3.0% of their size, and 0.39 eV at most), and 12 vacancies' formation energies by 0.07 eV on average (2.3% of their size, and 0.29 eV at most). VASP in our DFT code's place moved 7 barriers by 0.01 eV on average (0.3% of their size, and 0.02 eV at most), and 4 vacancies' formation energies by 0.01 eV on average (0.3% of their size, and 0.02 eV at most). The search can miss a lower path or form. Of 53 routes that a test searched again, twice as hard and with other potentials, 4 ended with a saddle or a resting form over 0.1 eV lower, and 2 with one that much higher, by up to 23% of the barrier. Binding energies are less sure in proportion. The denser mesh moved 7 of them by 0.03 eV on average (9% of their size, and 0.06 eV at most), and the larger cells moved 10 by 0.04 eV (10%, and 0.14 eV at most).", "host": {"name": "Ti", "structure": "hexagonal close-packed", "space_group": "P6_3/mmc (194)", "r²SCAN lattice constants, Å": [2.936, 2.936, 4.639], "r²SCAN bulk modulus, GPa": 117, "supercell": "96 sites, at least 11.74 Å from their images"}, "values": {"migration barrier, eV": {"r²SCAN": 0.76, "PBEsol": 0.7, "RPBE": 0.67, "optB86b-vdW": 0.65}, "vacancy's formation energy, eV": {"r²SCAN": 2.34, "PBEsol": 2.22, "RPBE": 2.08, "optB86b-vdW": 2.18}, "activation energy with equilibrium vacancies, eV": {"r²SCAN": 2.79, "PBEsol": 2.66, "RPBE": 2.49, "optB86b-vdW": 2.57}, "binding energy of the lowest pair, eV": {"r²SCAN": 0.31, "PBEsol": 0.25, "RPBE": 0.27, "optB86b-vdW": 0.27}, "activation energy at a fixed concentration of vacancies, eV": {"r²SCAN": 0.46, "PBEsol": 0.45, "RPBE": 0.41, "optB86b-vdW": 0.39}, "r²SCAN binding energy of a pair 5.09 Å apart, partly with the quicker settings, eV": 0.0, "the path's highest hop that moves the guest": {"in which": "the guest moves 2.81 Å", "its top over the lowest pair, eV": {"r²SCAN": 0.76, "PBEsol": 0.7, "RPBE": 0.66, "optB86b-vdW": 0.65}}, "directions": "That barrier is for travel within the (0 0 1) plane or any equivalent. A vacancy that goes further than 5.2 Å from the guest wasn't tried, and might open more directions at that barrier.", "migration barrier in all three dimensions (an upper bound), eV": {"r²SCAN": 1.16, "PBEsol": 0.99, "RPBE": 0.97, "optB86b-vdW": 0.95}, "agreement": "r²SCAN, PBEsol, RPBE and optB86b-vdW put the migration barrier from 0.65 to 0.76 eV, a spread of 14% of r²SCAN's value."}, "rates": {"about": "Each is log₁₀ of a rate in s⁻¹, as ν exp(−E/kT) with that functional's energy. ν is 1.9 THz, the frequency in a sine-shaped well of the limiting hop's r²SCAN height, length and mass. That leaves out the entropy and the number of equivalent hops, which can add two or more decades, and an error of 0.1 eV is 0.75 decades at 400 °C.", "one pair's passages over the highest saddle": {"100 °C": {"r²SCAN": 2.0, "PBEsol": 2.9, "RPBE": 3.2, "optB86b-vdW": 3.5}, "400 °C": {"r²SCAN": 6.6, "PBEsol": 7.1, "RPBE": 7.2, "optB86b-vdW": 7.4}, "800 °C": {"r²SCAN": 8.7, "PBEsol": 9.0, "RPBE": 9.1, "optB86b-vdW": 9.2}}, "one guest atom's, with equilibrium vacancies": {"100 °C": {"r²SCAN": -25.5, "PBEsol": -23.7, "RPBE": -21.4, "optB86b-vdW": -22.4}, "400 °C": {"r²SCAN": -8.6, "PBEsol": -7.6, "RPBE": -6.4, "optB86b-vdW": -6.9}, "800 °C": {"r²SCAN": -0.8, "PBEsol": -0.2, "RPBE": 0.6, "optB86b-vdW": 0.2}}}, "the lowest form, in r²SCAN": {"form": "The guest is on a site of Ti, 0.07 Å from its centre. Empty site: Ti (2.9 Å from the guest).", "guest's nearest atoms' distances, Å": {"Ti": [2.87, 2.87, 2.89, 2.91, 2.91, 2.95, 2.95, 2.95, 2.96, 2.98, 2.98]}, "guest's moment, μB": 0.0, "relaxation volume, Å³": -2.5, "atoms around the guest (x y z from it, Å)": "Ti 1.39 -0.90 2.34; Ti 1.39 -0.90 -2.34; Ti 1.42 2.51 0.00; Ti -0.08 1.68 -2.37; Ti -0.08 1.68 2.37; Ti -1.55 -0.86 2.36; Ti -1.55 -0.86 -2.36; Ti -1.47 -2.56 0.00; Ti -1.56 2.52 0.00; Ti -2.98 0.00 0.00; Ti 1.46 -2.59 0.00"}, "the highest saddle, in r²SCAN": {"on a hop in which": "the guest moves 2.81 Å", "guest's nearest atoms' distances, Å": {"Ti": [2.68, 2.79, 2.8, 2.83, 3.05, 3.05, 3.06, 3.06]}, "guest's moment, μB": 0.0, "relaxation volume, Å³": -2.3, "atoms around the guest (x y z from it, Å)": "Ti 0.00 2.68 0.01; Ti 0.01 -1.31 -2.46; Ti 0.01 -1.31 2.47; Ti 0.00 -2.83 0.01; Ti -1.45 1.43 -2.27; Ti 1.46 1.43 -2.27; Ti -1.45 1.43 2.28; Ti 1.46 1.43 2.28"}, "path": {"about": "Energies here are r²SCAN's with the quicker settings, over form A, which is the lowest with the final ones. These hops can be repeated without end, and each round advances the guest by 2.54 Å along [1 2 0] on average.", "forms": {"A": {"energy, eV": 0.0, "form": "The guest is on a site of Ti, 0.07 Å from its centre. Empty site: Ti (2.9 Å from the guest)."}, "B": {"energy, eV": -0.01, "form": "The guest is on a site of Ti, 0.06 Å from its centre. Empty site: Ti (2.8 Å from the guest)."}}, "hops": [{"from": "B", "to": "A", "in which": "an atom of Ti moves 2.85 Å", "top, eV": 0.68}, {"from": "A", "to": "A", "in which": "the guest moves 2.81 Å", "top, eV": 0.75}, {"from": "A", "to": "B", "in which": "an atom of Ti moves 2.85 Å", "top, eV": 0.68}, {"from": "B", "to": "B", "in which": "an atom of Ti moves 2.8 Å", "top, eV": 0.42}]}, "run_times": ["r²SCAN relaxation of the perfect supercell, in our DFT code (96 atoms): 96 s on 16 vCPUs (AMD EPYC).", "r²SCAN single points at the full cutoff, on the fine mesh with a search for lower electronic states, and on the coarse mesh, in our DFT code, 2 runs (95 to 96 atoms): 514 to 851 s each on 16 vCPUs (AMD EPYC).", "single points in PBEsol, RPBE, optB86b-vdW, in our DFT code, 2 runs (95 to 96 atoms): 118 to 123 s each on 8 vCPUs (AMD EPYC).", "relaxations of a reference crystal or molecule in each functional, in our DFT code, 4 runs (2 to 6 atoms): 6 to 56 s each on 8 vCPUs (AMD EPYC).", "a search for forms and paths with the learned potential PET-OMat-S 1.0, which only proposes structures (95 atoms): 115 s on 8 vCPUs (AMD EPYC).", "a stretch of the search for the lowest path, which is many r²SCAN relaxations and elastic bands, in our DFT code (95 atoms): 121 s on one H100.", "r²SCAN single points at the full cutoff, on the fine mesh with a search for lower electronic states, and on the coarse mesh, in our DFT code, 6 runs (95 to 96 atoms): 35 to 104 s each on one H100.", "single points in PBEsol, RPBE, optB86b-vdW, in our DFT code, 2 runs (95 to 96 atoms): 11 to 78 s each on one H100.", "a search for single sites' forms with the learned potential PET-OMat-S 1.0, which only proposes structures, 2 runs (95 to 96 atoms): 35 to 112 s each on 4 vCPUs (AMD EPYC).", "r²SCAN relaxations of one site, in our DFT code, 2 runs (95 to 96 atoms): 103 to 255 s each on 8 vCPUs (AMD EPYC, AMD EPYC 9755)."]}